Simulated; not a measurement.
{"formula": "CsCu3TiS4", "space_group": "P2_1/m", "property": "orbital make-up of the electronic states", "method": {"name": "r²SCAN, with Löwdin's projections of the states", "program": "our DFT code", "known_error": "In our tests on 61 crystals, our DFT code and VASP agreed within 0.05 eV on a centre and 1 point on a share nine times in ten, but another choice of orbitals often changes a share by 10 to 60% of itself, and typically moves a centre by 0.1 eV, or by 0.3 for an early metal's d and 0.7 for a metal's p."}, "notes": ["Our DFT code projects the states on free atoms' orbitals, made orthogonal by Löwdin's method, and our own script averages over energy, so counts and shares are approximate.", "A shell's centre is the mean energy of the middle 80% of its filled states, over all its element's atoms, and its marks are the means around their 10% and 90% points. Its count includes its share of the bonds, so a formally empty shell has one too.", "Energies are from the valence-band top, and states are counted down to −12 eV, or −17 for Cs 5p, Ti 3d and S 3p. A shell may have gaps between its marks, so its centre is a mean and needn't be a level. Weight in a distant band can pull a mark far out, and the centre too.", "The shares of the highest filled and the lowest empty state are means over any states that are degenerate with them. Those within 0.3 eV can differ, since a flatter band nearby can outweigh that state.", "The rest of the states lies in shells that aren't named, such as most elements' outer s, or in no orbital, as between the atoms. Most metals' empty p shells aren't projected on, so their neighbours' counts and shares take in part of that weight.", "The empty d shell of Cs isn't projected on, so the other atoms' shares take in part of that weight.", "These states are calculated without spin–orbit coupling, which would split Cs 5p.", "The remaining notes are on the crystal's structure and ground state.", "r²SCAN puts Cu's and Ag's filled d levels too high, so such a compound's gap is typically 0.6 to 1.1 eV too narrow, and can close."], "structure": {"cell": {"a": 5.561, "b": 7.524, "c": 10.069, "beta": 105.68}, "sites": [["Cs", "2e", 0.2005, 0.25, 0.3743], ["Cu", "2e", 0.6471, 0.25, 0.7972], ["Cu", "4f", 0.2697, 0.5054, 0.004], ["Ti", "2e", 0.1461, 0.25, 0.7949], ["S", "2e", 0.0161, 0.25, 0.9964], ["S", "2e", 0.8127, 0.25, 0.6136], ["S", "4f", 0.3902, 0.0028, 0.7997]], "relaxed_in": "r²SCAN", "starting_structure": "a calculated one from the Open Quantum Materials Database"}, "values": {"filled_shells": {"Cs 5p": {"electrons_per_atom": 6.0, "centre_eV": -8.36, "lower_mark_eV": -8.4, "upper_mark_eV": -8.2}, "Cu 3d": {"electrons_per_atom": 9.7, "centre_eV": -2.2, "lower_mark_eV": -4.1, "upper_mark_eV": -0.9}, "Ti 3d": {"electrons_per_atom": 2.8, "centre_eV": -2.78, "lower_mark_eV": null, "upper_mark_eV": -0.9}, "S 3p": {"electrons_per_atom": 4.9, "centre_eV": -3.46, "lower_mark_eV": -5.5, "upper_mark_eV": -0.8}}, "shares_within_0.3_eV_of_the_valence_band_top_percent": {"Cu 3d": 52, "S 3p": 43, "Ti 3d": 2, "the rest": 3}, "shares_within_0.3_eV_of_the_conduction_band_bottom_percent": {"Ti 3d": 65, "S 3p": 16, "Cu 3d": 6, "the rest": 13}, "shares_of_the_highest_filled_state_percent": {"Cu 3d": 51, "S 3p": 46, "Ti 3d": 1, "the rest": 2}, "shares_of_the_lowest_empty_state_percent": {"Ti 3d": 51, "S 3p": 16, "Cu 3d": 4, "the rest": 29}}, "ground_state": {"method": "r²SCAN", "program": "our DFT code", "energy_above_hull_meV_per_atom": 9, "magnetic_order": "none"}, "notes_on_the_results": {"notes": ["Part of Ti 3d lies far down, among the s bands, which pull its lower mark down to −7.5 eV, so that isn't given as a value.", "The highest energy at which Cs 5p holds most of the states is −8.27 eV, and the next band begins 1.75 eV above that.", "The remaining notes are on the crystal's structure and ground state.", "The crystal lies 9 meV per atom above another structure of this formula, one from our own calculations in space group Pma2."]}, "run_times": {"this_property": ["Our DFT code, r²SCAN single point with density of states (18 atoms, 60 k-points, 528-point k-mesh for the density of states): 45 s on 16 vCPUs (Intel Xeon)."]}}